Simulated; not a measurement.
{"property": "core-level binding energies and their shifts (XPS)", "surface": "bare monoclinic HfO₂(001)", "species": "SiH4 (silane), after a reaction on the surface. It is split into SiH3 (bonded to the surface's Hf and O) and H (bonded to the surface's Hf). Within the adsorbate 1 Si–H bond opened. Within the slab 1 Hf–O bond opened and 1 Hf–O bond formed.", "structure_from": "r²SCAN+rVV10 in our DFT code relaxed it, after a search with a learned potential. That search was for the whole adsorbate and met this product on the way, so other products may lie lower, and the barrier to it wasn't calculated. In that functional it lies at -1.99 eV from the clean slab and the free adsorbate.", "series": ["Core levels of the products of the adsorption of the hydrides of Si, P, S and Cl on bare monoclinic HfO₂(001), changing the element", "Core levels of the products of the adsorption of the methylsilanes on bare monoclinic HfO₂(001), changing the number of methyl groups", "Core levels of the products of the adsorption of the dimethylaminosilanes on bare monoclinic HfO₂(001), changing the number of amino groups", "Core levels of the products of the adsorption of the compounds SiX4 on bare monoclinic HfO₂(001), changing the ligands", "Core levels of the products of the adsorption of the compounds MH4 on bare monoclinic HfO₂(001), changing the central atom M", "Core levels of the products of the adsorption of SiH4 on bare HfO₂, changing its form and face", "Core levels of the products of the adsorption of SiH4 on monoclinic HfO₂(001), changing how the surface is ended"], "slab": "The slab was cut from the bulk crystal, with 4 trilayers, of which the lowest is held. Its back is bare and relaxed. Here its cell has 64 O, 32 Hf, Si and 4 H in all, on 1.06 nm², which makes 0.95 of the added species per nm². The clean face is metastable, as a rearranged form of a slab of 96 atoms lies about 0.4 eV lower in r²SCAN+rVV10.", "definition": "A binding energy is the energy that takes one electron out of that atom's core shell, with the other electrons relaxed and the nuclei held, as in the main line of an X-ray photoelectron spectrum (XPS). It counts from the clean face's vacuum level, with the substrate's own lines held where they are on the clean face, as spectra are aligned in practice. A measured spectrum counts from the sample's Fermi level, and so lies several eV lower, so it's the distances between the lines here, the substrate's included, that compare with one. A shift is this line less the other, so that a positive one is a higher binding energy. Its initial-state part is the change in the depth of the shell's Kohn–Sham level without a hole, and its final-state part is the rest, which is negative where the hole is better screened. Satellites, multiplets and vibrations are left out.", "method": "Plane-wave PAW DFT in VASP 6.6.1, in r²SCAN, HSE06 and PBEsol, all on that one structure, with a cutoff of 450 eV, real-space projectors, Gaussian smearing of 0.05 eV, the Γ point, and the Coulomb kernel cut off across the vacuum. The PAW files are O, Hf_sv_GW, Si_GW and H. Each energy is the difference of two self-consistent total energies, with and without the hole (ΔSCF). The hole is spherical and has no spin, and the rest of the core is frozen. The runs have no spin. The electron leaves the slab. Our own classical correction turns the thin slab, with a hole in every cell, into a thick solid with one hole. It treats the hole as a charge in a layered dielectric (after Komsa and Pasquarello, Phys. Rev. Lett. 110, 095505, 2013), whose permittivity is the slab's own answer to a field in r²SCAN. With a hole the bands' fillings are held, with few or no empty bands, so VASP's warnings of too few bands and of their order are expected. The energy is minimised until a step gains under 3 meV, or for at most 16 steps (twice, if those still gain over 30), in PBEsol from the ground state's orbitals, and then in each other functional from the last one's. That aims at the state which grows out of the ground state, though where the hole pulls an empty level down, electrons can drift into it. Charges are Bader's, from critic2, and count the hole's own. They're only a rough guide to a shift, since a hole makes its atom's basin swell, and the border between two atoms of one element moves easily. So a species' gain of Bader electrons overstates what the hole draws from the slab, most of all where its atom is bonded to the surface. A bond here is a distance within about 0.4 Å of the sum of two covalent radii. For H that is 0.3 Å, so a line's fragment may be named without an H that bridges to the surface.", "scale": "The calculation gives only differences, so each functional is made to match one measured line of each element, which no shift depends on: Si 2p3/2 at 107.1 eV in SiH4 gas (our estimate from the 107.3 eV that Ozaki et al., 2016 give for Si 2p, which we take for the doublet's centre); O 1s at 539.9 eV in H2O gas (as given by Ozaki et al., 2016); Hf 4f7/2 at 14.2 eV from the Fermi level in hafnium (as given by the X-Ray Data Booklet), with HSE06 made to match r²SCAN on HfCl4 gas instead. ", "known_errors": "Our lab check was on OH, water and small molecules on oxides, half of them on TiO₂. r²SCAN missed 14 measured shifts between two lines of one element in one sample by 0.30 eV on average, or 11% of their mean size (HSE06 by 0.31 eV and PBEsol by 0.29 eV), and by 1.1 at most, and had the right sign in 14 of the 14 of 0.2 eV or more. It missed 4 distances between lines of unlike elements by 0.34 eV on average, or 0.16% (HSE06 by 0.26 eV and PBEsol by 0.53 eV), and by 0.5 at most. That met our own marks. It had no case like this one, with such a species on this sort of substrate, so these values' errors may be larger. A transition metal's own line in a compound is less sure: r²SCAN missed 6 measured shifts of Ti, Cr, Fe and Co between gases by 0.45 eV on average, or 18% (HSE06 by 0.30 eV). The scale of Hf is set in a metallic crystal, and carries over to other materials less well. On such scales r²SCAN's binding energies of gases were off from measurements by -0.1 to +0.1 eV for Sn, -1.2 to -0.3 eV for Ti, -1.1 to -0.3 eV for Cr, +0.3 to +0.4 eV for Fe and +0.2 to +0.9 eV for Co (at most 0.3%), and no other element was tested. A distance between such a line and another element's has that error too, and shifts between like compounds should be surer. On the molecules by which we chose the PAW files, r²SCAN's shifts differed on average from those of all-electron PySCF, whose whole core relaxes, by 0.18 eV for Si (7%; 6 molecules; 0.11 eV in the final-state part alone), 0.03 eV for O (2%; 8 molecules; 0.05 eV in the final-state part alone) and 0.04 eV for Hf (2%; 3 molecules; 0.25 eV in the final-state part alone). In tests on a few insulators and semiconductors, a line moved by 0.03 eV on average and 0.16 at most with the holes twice as far apart, at the same coverage (21 holes, in PBEsol); by 0.03 eV on average and 0.10 at most with a thicker slab (9 holes, in PBEsol); by 0.01 eV on average and 0.08 at most with a finer k-mesh (15 holes, in PBEsol); by 0.03 eV on average and 0.13 at most with a cutoff of 600 eV and exact projectors (9 holes, in r²SCAN). Between our thin slabs of one compound, the distance of the substrate's own lines from each other varies by up to about 0.4 eV (0.7 in SrTiO₃). No shift of a surface species from a free molecule was checked against measurements, and such a one also has the error of the face's vacuum level. The lines are for this coverage, and include the field of the species in the other cells. In three PBEsol tests outside metals, a quarter of the coverage moved a line by 0.14 to 0.37 eV, or 14 to 27% of the species' change to the vacuum level. A line also depends on its structure: bonds 0.02 Å shorter moved one molecule's Hf 4f by 0.22 eV.", "substrate": {"about": "Its own lines are of a hole on one atom near the clean slab's middle, which is only 5 Å under its outermost atoms, moved by their initial-state shifts to the mean of that element's atoms there.", "binding_energy_eV": {"Hf 4f7/2": {"r²SCAN": 22.11, "HSE06": 22.1, "PBEsol": 21.76}, "O 1s": {"r²SCAN": 536.05, "HSE06": 536.04, "PBEsol": 536.18}}, "standard_deviation_of_those_atoms'_levels_in_r²SCAN_eV": {"Hf": 0.02, "O": 0.19}, "electronic_permittivity_in_the_slab's_middle_in_r²SCAN": 4.2, "change_of_the_vacuum_level_from_the_clean_face's_in_r²SCAN_eV": -0.18}, "lines": [{"line": "Si 2p3/2", "atom": "Si1", "which_is": "Si in SiH3, bonded to 3 H, and to O of the surface", "atoms_like_it_with_itself": 1, "bond_lengths_ang": {"H": [1.47, 1.48, 1.52], "surface O": [1.64]}, "height_over_the_clean_face's_outermost_heavy_atom_ang": 1.3, "binding_energy_eV": {"r²SCAN": 107.55, "HSE06": 107.62, "PBEsol": 107.42}, "shifts": [{"from": "free SiH4's Si bonded to 4 H", "eV": {"r²SCAN": 0.45, "HSE06": 0.52, "PBEsol": 0.32}, "initial-state_part_in_r²SCAN_eV": 1.94, "final-state_part_in_r²SCAN_eV": -1.49}], "in_r²SCAN": {"bader_charge_without_and_with_the_hole_e": [2.78, 2.17], "species'_gain_of_bader_electrons_with_the_hole": 0.34, "correction_for_the_hole's_images_already_included_eV": 3.22}}, {"line": "O 1s", "atom": "O2", "which_is": "surface O bonded to 2 Hf, and to Si of the species", "atoms_like_it_with_itself": 1, "bond_lengths_ang": {"Hf": [2.09, 2.31], "species Si": [1.64]}, "height_over_the_clean_face's_outermost_heavy_atom_ang": 0.1, "binding_energy_eV": {"r²SCAN": 537.49, "HSE06": 537.47, "PBEsol": 537.52}, "shifts": [{"from": "the substrate's own line", "eV": {"r²SCAN": 1.44, "HSE06": 1.43, "PBEsol": 1.33}, "initial-state_part_in_r²SCAN_eV": 0.75, "final-state_part_in_r²SCAN_eV": 0.69}], "in_r²SCAN": {"bader_charge_without_and_with_the_hole_e": [-1.51, -0.88], "correction_for_the_hole's_images_already_included_eV": 3.02}}, {"line": "Hf 4f7/2", "atom": "Hf3", "which_is": "surface Hf bonded to 4 O and 2 H", "atoms_like_it_with_itself": 1, "bond_lengths_ang": {"O": [1.91, 2.0, 2.11, 2.11], "H": [1.97, 2.21]}, "height_over_the_clean_face's_outermost_heavy_atom_ang": -0.9, "binding_energy_eV": {"r²SCAN": 21.99, "HSE06": 21.98, "PBEsol": 21.66}, "shifts": [{"from": "the substrate's own line", "eV": {"r²SCAN": -0.12, "HSE06": -0.12, "PBEsol": -0.1}, "initial-state_part_in_r²SCAN_eV": -0.22, "final-state_part_in_r²SCAN_eV": 0.1}], "in_r²SCAN": {"bader_charge_without_and_with_the_hole_e": [2.46, 2.54], "correction_for_the_hole's_images_already_included_eV": 2.88}}, {"line": "Hf 4f7/2", "atom": "Hf4", "which_is": "surface Hf bonded to 6 O", "atoms_like_it_with_itself": 1, "bond_lengths_ang": {"O": [2.03, 2.04, 2.04, 2.11, 2.23, 2.31]}, "height_over_the_clean_face's_outermost_heavy_atom_ang": -0.9, "binding_energy_eV": {"r²SCAN": 22.11, "HSE06": 22.11, "PBEsol": 21.78}, "shifts": [{"from": "the substrate's own line", "eV": {"r²SCAN": 0.0, "HSE06": 0.01, "PBEsol": 0.02}, "initial-state_part_in_r²SCAN_eV": -0.16, "final-state_part_in_r²SCAN_eV": 0.16}], "in_r²SCAN": {"bader_charge_without_and_with_the_hole_e": [2.63, 2.77], "correction_for_the_hole's_images_already_included_eV": 2.86}}, {"line": "Hf 4f7/2", "atom": "Hf5", "which_is": "surface Hf bonded to 6 O and H", "atoms_like_it_with_itself": 1, "bond_lengths_ang": {"O": [2.01, 2.06, 2.09, 2.16, 2.22, 2.65], "H": [2.14]}, "height_over_the_clean_face's_outermost_heavy_atom_ang": -1.0, "binding_energy_eV": {"r²SCAN": 21.9, "HSE06": 21.89, "PBEsol": 21.56}, "shifts": [{"from": "the substrate's own line", "eV": {"r²SCAN": -0.21, "HSE06": -0.21, "PBEsol": -0.2}, "initial-state_part_in_r²SCAN_eV": -0.3, "final-state_part_in_r²SCAN_eV": 0.09}], "in_r²SCAN": {"bader_charge_without_and_with_the_hole_e": [2.58, 2.69], "correction_for_the_hole's_images_already_included_eV": 2.86}}], "agreement_of_the_functionals": {"shifts_whose_sign_they_agree_on": 3, "shifts_whose_sign_they_disagree_on": 0, "other_shifts_within_0.1_eV_of_zero_in_one_or_more": 2, "their_mean_span": "0.07 eV, or 17% of the shifts' mean size"}, "clean_face's_top_atoms'_binding_energies_in_r²SCAN_eV": ["O bonded to 2 Hf, 0.3 Å deep: 535.15", "Hf bonded to 5 O, 0.9 Å deep: 22.14", "Hf bonded to 6 O, 1.1 Å deep: 21.97", "O bonded to 3 Hf, 1.7 Å deep: 536.33", "O bonded to 4 Hf, 2.0 Å deep: 536.36", "O bonded to 4 Hf, 2.6 Å deep: 536.13"], "structure": {"about": "In Å, with z along the outward normal. The atoms with lines are numbered, and the rest of the species and the slab's nearest atoms follow.", "cell_ang": [[10.179, 0.0, 0.0], [0.0, 10.368, 0.0], [0.0, 0.0, 23.0]], "atoms": ["Si1 0.00 0.00 0.00", "O2 0.96 -0.48 -1.23", "Hf3 -2.63 1.00 -2.14", "Hf4 -7.50 0.77 -2.16", "Hf5 -4.55 -1.68 -2.32", "H -0.70 -1.19 0.53", "H 0.68 0.77 1.05", "H -1.10 0.89 -0.55", "O -3.69 2.29 -1.21", "H -3.28 -0.51 -1.05", "O -1.10 2.08 -2.85", "O -5.93 -0.41 -1.61", "O -6.22 2.15 -2.90", "O -8.65 2.20 -1.26", "O -3.56 -3.17 -1.30", "O -6.00 -3.03 -2.96", "Hf 0.85 -2.11 -2.54", "O -3.51 1.88 -3.85", "O -7.99 -0.77 -3.51", "O -3.02 -0.62 -3.43", "O -5.31 -1.01 -4.29", "O -8.53 1.76 -3.87", "O -3.25 -3.36 -3.90", "O 1.75 -3.40 -1.32", "O -10.42 -0.99 -4.16", "Hf -4.76 3.45 -2.42", "Hf -1.90 2.92 -4.73", "Hf -7.03 2.91 -4.73", "Hf -4.14 0.34 -5.15", "Hf -6.86 -2.19 -4.80", "Hf -9.80 3.40 -2.38", "Hf -9.23 0.30 -5.13"]}, "run_times": ["the ground state of a slab in VASP, in PBEsol and then r²SCAN and then HSE06, with its answer to a field (101 atoms): 2,236 s on 16 vCPUs (AMD EPYC).", "a core hole of a slab in VASP, in PBEsol and then r²SCAN and then HSE06, 5 runs (101 atoms): 1,018 to 1,684 s each on 16 vCPUs (AMD EPYC, Intel Xeon)."]}